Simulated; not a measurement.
{"formula": "In12Sn6Bi", "space_group": "R-3m", "property": "orbital make-up of the electronic states", "method": {"name": "r²SCAN, with Löwdin's projections of the states", "program": "our DFT code", "known_error": "In our tests on 61 crystals, our DFT code and VASP agreed within 0.05 eV on a centre and 1 point on a share nine times in ten, but another choice of orbitals often changes a share by 10 to 60% of itself, and typically moves a centre by 0.1 eV, or by 0.3 for an early metal's d and 0.7 for a metal's p."}, "notes": ["Our DFT code projects the states on free atoms' orbitals, made orthogonal by Löwdin's method, and our own script averages over energy, so counts and shares are approximate.", "A shell's centre is the mean energy of the middle 80% of its filled states, over all its element's atoms, and its marks are the means around their 10% and 90% points. Its count includes its share of the bonds, so a formally empty shell has one too.", "Energies are from the Fermi level, and states are counted down to −17 eV. A shell may have gaps between its marks, so its centre is a mean and needn't be a level. Weight in a distant band can pull a mark far out, and the centre too.", "Densities of states are of both spins, and are converged to about 5%, except beside narrow peaks and in dips. Those at the Fermi level are averaged over about 0.1 eV, so beside a steep edge they take in its tail.", "The rest of the states lies in shells that aren't named, such as most elements' outer s, or in no orbital, as between the atoms.", "These states are calculated without spin–orbit coupling, which would split Bi 6p, In 5p and Sn 5p.", "The remaining notes are on the crystal's structure and ground state.", "r²SCAN puts grey tin, the reference for Sn, about 0.1 eV per atom too far below white tin, the metal (against the real difference in Mehl et al., arXiv:2010.07168). So a metal's formation energy can be about 0.1 eV too high for each Sn atom, as our fit to measured intermetallics also finds, with a wide scatter. That changes its energy above the hull only where elemental Sn is a competing phase."], "values": {"filled_shells": {"In 5s": {"electrons_per_atom": 1.3, "centre_eV": -4.78, "lower_mark_eV": -8.6, "upper_mark_eV": -1.2}, "In 5p": {"electrons_per_atom": 1.7, "centre_eV": null, "lower_mark_eV": null, "upper_mark_eV": -0.6}, "Sn 5s": {"electrons_per_atom": 1.5, "centre_eV": -6.7, "lower_mark_eV": -9.6, "upper_mark_eV": -1.9}, "Sn 5p": {"electrons_per_atom": 2.4, "centre_eV": -3.16, "lower_mark_eV": -7.1, "upper_mark_eV": -0.6}, "Bi 6s": {"electrons_per_atom": 1.7, "centre_eV": -10.8, "lower_mark_eV": -11.3, "upper_mark_eV": -5.0}, "Bi 6p": {"electrons_per_atom": 3.2, "centre_eV": -2.56, "lower_mark_eV": -5.8, "upper_mark_eV": -0.6}}, "states_at_the_fermi_level_per_eV_per_atom": 0.42, "mean_states_per_eV_per_atom_in_ranges_from_the_fermi_level": {"−1.5 to 0 eV": 0.46, "−0.3 to 0 eV": 0.42, "0 to 0.3 eV": 0.45, "0 to 1.5 eV": 0.47}, "shares_at_the_fermi_level_percent": {"In 5p": 42, "Sn 5p": 25, "In 5s": 18, "Bi 6p": 6, "Sn 5s": 5, "the rest": 2}, "states_at_the_fermi_level_per_eV_per_atom_of_its_element": {"In 5s": 0.12, "In 5p": 0.28, "Sn 5s": 0.073, "Sn 5p": 0.34, "Bi 6s": 0.036, "Bi 6p": 0.46}}, "structure": {"cell": {"a": 14.432, "c": 9.176}, "sites": [["In", "18f", 0.3806, 0, 0], ["In", "18h", 0.0853, 0.9147, 0.7512], ["Sn", "18h", 0.1303, 0.8697, 0.0727], ["Bi", "3b", 0, 0, 0.5]], "relaxed_in": "r²SCAN", "starting_structure": "a calculated one from the Alexandria database"}, "ground_state": {"method": "r²SCAN", "program": "our DFT code", "energy_above_hull_meV_per_atom": 94, "magnetic_order": "none"}, "notes_on_the_results": {"notes": ["Part of In 5p lies far down, among the s bands, which pull its lower mark down to −8.8 eV, and can pull its centre too, which comes out at −3.62 eV, so neither is given as a value.", "Within 1.5 eV of the Fermi level the density of states, per eV and atom and averaged over about 0.1 eV, is highest (0.55) at −1.40 eV. Within 1.5 eV of the Fermi level it is lowest (0.40) at −0.05 eV."]}, "run_times": {"this_property": ["Our DFT code, r²SCAN single point with density of states (19 atoms, 5×5×5 k-mesh, 9×9×9 k-mesh for the density of states): 68 s on 16 vCPUs (Intel Xeon)."]}}